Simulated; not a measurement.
{"material": "amorphous SiO₂/largely crystalline HfO₂ with an oxide layer of 50% Al and 50% Tc", "family": "dipole layers between amorphous silica and largely crystalline hafnia", "design": {"dopant": "Tc", "codopant": "Al", "share": 50}, "added_cations_1e14_per_cm2": {"Al": 3.63, "Tc": 3.63}, "method": "Learned potentials made this structure. NEP89 quenched the two films, and PET-MAD relaxed them, and then, with every mass set to 25 u, melted the middle of the stack at 5000 K, held it at 3200 K for 4.5 ps, cooled it to 1400 K in 9 ps and then to 100 K, and relaxed it. r²SCAN at 500 eV (PAW, Γ point, dipole correction) then relaxed it for up to 12 steps, towards 0.12 eV/Å. Atoms tagged 0 stayed where the potentials put them, and those tagged 2 moved as one body. The undoped stacks' and crystalline oxides' values were calculated beforehand in the DFT code, with the same PAW files. A threshold shift is the vacuum step of a blank, which is the same stack with a layer of HfO₂, less this stack's. In trials with Tc alone, no chain of bonds joined the silica to the hafnia in 8 of 11 cells. The shift of such a cell is that of two separate faces with the oxide between them, and not of a bonded gate stack.", "check_against_measurements": "This method missed its check: for six elements, differences between mean shifts were 0.32 V off, where 0.25 was allowed and predicting no change gives 0.44. That supports a large change's direction, and not its size. The other quantities are unchecked. Measured with Al alone, in other stacks: +40 mV for each 10¹⁴/cm² (Suarez-Segovia et al., IEEE Electron Device Letters), and +0.12 V for 0.56 nm of its oxide (Zheng et al., IEEE Transactions on Electron Devices, 2022). No measured shift was compared for Tc.", "limits": "There is no silicon channel, gate metal or fixed charge, and the layer was put at the interface by hand. The potentials have no explicit long-range electrostatics. PET-MAD's energies favour large dipoles more than r²SCAN's do, so it probably exaggerates differences between layers. The slab's free faces can set its gap. The melt's height is fixed by an assumed volume for each oxide, which the added thickness mostly repeats.", "note": "This is one small glass. Its step scatters from glass to glass by 0.6 to 1.2 V, depending on the layer, so only the mean of many is a prediction. A state's shares are as the DFT code divides it among the atoms, and another division would give other shares.", "zero_of_the_shifts": "The blank only adds HfO₂ to HfO₂, which should shift nothing, yet its vacuum step lies 0.26 ± 0.05 V from that of the stack with no layer, for an unknown cause. So the zero of these shifts is unsure by about that much, and those from the blank were mostly more negative than the measured ones.", "left_out_of_the_mean_because": "the gap was under 0.2 eV", "r2SCAN": {"vacuum_step_hafnia_less_silica_eV": -3.262, "slab_gap_eV": 0.053, "highest_filled_state_shares": {"Si": 0.05, "O": 0.93, "Hf": 0.0, "Tc": 0.02, "Al": 0.0}, "lowest_empty_state_shares": {"Si": 0.01, "O": 0.48, "Hf": 0.03, "Tc": 0.48, "Al": 0.0}, "threshold_shift_V": 1.24, "largest_force_left_eV_per_angstrom": 0.053, "dopants": {"Al": {"effective_coordination_number": 4.21, "oxygen_bond_angstrom": 1.779, "share_of_its_oxygens_on_Si": 0.06, "share_of_its_oxygens_on_Hf": 0.75}, "Tc": {"effective_coordination_number": 4.24, "oxygen_bond_angstrom": 1.753, "share_of_its_oxygens_on_Si": 0.12, "share_of_its_oxygens_on_Hf": 0.35}}, "Si_O_Si_bridges": 47, "oxygens_on_one_Si": 3, "O_O_bonds": 0}, "structure_from_the_learned_potentials": {"cell_angstrom": [10.5, 10.5, 31.0], "elements": "Si O Si O Si O Si Si O O O Si O Si O O O Si O O O O Si O Si O O O O Si O O O O O O Si Si Si Si Si O O O O O Si O O O O O O O O O Si O O O Si Si O O O Si O Si O O Si Si O O Hf Hf O O Hf O Hf O O O O Hf Hf O Hf O Hf O O Hf O O O O O Hf O Hf O O O O Hf O O O O Hf O O Hf O O Hf Hf O O Hf O Hf Hf O Hf O O O Hf O O O Hf O O O O O O Hf Hf O Tc O O O Tc O Al O O O Al O O O O O O O Tc Al O O O Tc Al O O O", "tags": "0101000011111101111111011001100100101110100001111000001000010100110100101212211221211221122211122111212111112212111122111222121212212212221212221111111111111111111111111111", "positions_angstrom": [[3.743, 9.258, 7.551], [7.61, 3.674, 12.579], [0.996, 9.025, 6.709], [3.892, 1.514, 11.243], [5.669, 6.847, 7.717], [3.729, 0.395, 7.764], [1.188, 6.043, 6.39], [9.689, 3.949, 6.159], [8.321, 9.224, 12.928], [1.941, 8.157, 12.692], [7.845, 6.844, 13.873], [8.718, 1.226, 9.596], [1.175, 7.394, 10.359], [1.307, 4.008, 11.448], [6.398, 7.084, 9.142], [5.372, 7.526, 14.596], [4.069, 1.785, 14.1], [6.356, 6.264, 14.171], [0.31, 4.571, 10.154], [8.916, 10.472, 10.62], [5.148, 3.647, 11.249], [10.372, 3.495, 12.268], [3.985, 4.706, 6.511], [8.747, 1.406, 12.83], [3.145, 1.71, 12.665], [5.349, 4.508, 5.586], [6.988, 3.467, 7.419], [8.762, 2.566, 10.47], [2.56, 0.235, 13.106], [10.188, 5.199, 8.824], [9.614, 4.097, 7.786], [0.139, 10.139, 12.669], [8.946, 6.193, 9.109], [3.477, 3.138, 6.75], [1.67, 5.484, 12.148], [4.702, 2.614, 8.832], [6.411, 4.454, 11.798], [8.549, 7.636, 12.65], [4.046, 2.896, 10.332], [4.295, 1.884, 7.447], [8.926, 2.852, 12.065], [2.595, 9.152, 6.402], [4.532, 5.652, 7.762], [8.241, 4.316, 5.453], [0.747, 9.041, 8.32], [2.6, 3.633, 10.305], [1.091, 6.956, 11.942], [7.838, 7.399, 11.227], [10.076, 7.127, 12.515], [8.18, 1.117, 6.415], [0.695, 7.567, 6.043], [9.844, 1.242, 8.424], [0.072, 10.287, 6.221], [0.232, 5.026, 5.572], [1.78, 9.893, 10.683], [2.716, 5.594, 5.986], [6.854, 4.629, 6.268], [5.634, 1.477, 6.635], [7.288, 1.22, 8.826], [5.828, 5.593, 12.795], [9.772, 1.103, 6.773], [9.122, 10.452, 12.251], [5.046, 8.304, 7.214], [3.22, 8.6, 8.944], [7.117, 5.002, 10.465], [7.614, 6.434, 9.969], [6.85, 6.189, 6.778], [1.719, 8.703, 9.577], [0.929, 5.877, 8.001], [10.278, 2.436, 5.975], [1.62, 9.698, 12.289], [7.044, 1.832, 7.33], [3.719, 6.027, 19.75], [3.065, 3.087, 23.534], [5.363, 4.948, 20.049], [1.816, 6.579, 25.12], [5.92, 4.833, 25.544], [3.749, 2.875, 19.656], [2.525, 10.093, 21.481], [0.67, 4.83, 25.547], [1.817, 3.081, 25.12], [9.387, 1.309, 21.801], [8.315, 3.08, 23.535], [6.334, 2.916, 19.94], [9.188, 0.281, 16.778], [9.728, 8.329, 24.016], [7.067, 3.081, 25.121], [1.27, 1.438, 18.318], [2.76, 3.145, 21.463], [0.672, 8.33, 25.541], [4.479, 8.333, 24.016], [5.594, 10.083, 23.731], [4.279, 4.675, 21.86], [2.611, 3.106, 17.827], [1.726, 4.831, 22.008], [0.672, 1.331, 25.543], [8.314, 6.584, 23.534], [8.965, 6.954, 19.805], [9.44, 4.779, 21.788], [5.206, 1.21, 20.229], [3.113, 4.834, 25.492], [7.926, 6.622, 21.393], [0.342, 6.578, 23.731], [6.923, 8.381, 21.937], [0.901, 10.145, 20.126], [4.159, 8.355, 21.747], [7.966, 10.057, 21.483], [9.455, 8.522, 21.819], [0.345, 3.081, 23.73], [3.063, 10.08, 23.533], [8.878, 2.802, 19.662], [9.729, 4.829, 24.017], [3.661, 8.9, 17.532], [6.948, 4.811, 21.446], [0.159, 1.573, 20.105], [10.134, 4.581, 14.964], [8.364, 1.335, 25.492], [1.816, 10.08, 25.118], [0.112, 8.084, 20.025], [6.465, 4.624, 18.213], [1.67, 8.253, 21.487], [9.73, 1.332, 24.017], [5.921, 1.331, 25.546], [7.065, 6.582, 25.119], [7.888, 2.999, 21.455], [3.114, 8.331, 25.491], [2.756, 6.521, 21.375], [3.113, 1.333, 25.486], [6.184, 9.897, 20.043], [8.361, 4.832, 25.489], [4.479, 4.832, 24.017], [1.019, 6.295, 20.111], [8.364, 8.332, 25.492], [8.313, 10.083, 23.535], [2.069, 10.038, 18.205], [5.593, 3.082, 23.732], [3.064, 6.582, 23.534], [5.922, 8.334, 25.543], [6.175, 6.815, 20.166], [0.34, 10.08, 23.731], [6.808, 1.25, 21.671], [4.481, 1.331, 24.015], [7.067, 10.082, 25.121], [5.593, 6.583, 23.729], [3.265, 0.974, 15.569], [3.901, 1.309, 17.214], [6.34, 5.19, 15.364], [4.425, 9.86, 15.377], [7.995, 10.465, 17.896], [0.826, 8.557, 18.214], [0.399, 4.848, 20.828], [2.229, 2.411, 15.838], [6.969, 1.425, 17.978], [1.083, 3.41, 20.048], [5.6, 8.364, 20.742], [1.98, 10.358, 15.988], [3.988, 4.253, 17.132], [2.798, 7.48, 15.467], [8.67, 3.455, 17.085], [0.946, 4.314, 17.437], [3.499, 10.427, 19.758], [2.154, 2.942, 12.612], [4.235, 8.11, 16.007], [7.506, 3.175, 18.469], [8.856, 10.279, 19.493], [5.063, 6.886, 17.033], [1.594, 1.465, 21.622], [9.914, 4.64, 16.611], [5.465, 5.141, 16.841], [7.135, 9.132, 17.379], [4.146, 1.353, 21.886], [9.402, 6.173, 17.021]]}, "structure_after_r2SCAN": {"cell_angstrom": [10.5, 10.5, 31.0], "elements": "Si O Si O Si O Si Si O O O Si O Si O O O Si O O O O Si O Si O O O O Si O O O O O O Si Si Si Si Si O O O O O Si O O O O O O O O O Si O O O Si Si O O O Si O Si O O Si Si O O Hf Hf O O Hf O Hf O O O O Hf Hf O Hf O Hf O O Hf O O O O O Hf O Hf O O O O Hf O O O O Hf O O Hf O O Hf Hf O O Hf O Hf Hf O Hf O O O Hf O O O Hf O O O O O O Hf Hf O Tc O O O Tc O Al O O O Al O O O O O O O Tc Al O O O Tc Al O O O", "tags": "0101000011111101111111011001100100101110100001111000001000010100110100101212211221211221122211122111212111112212111122111222121212212212221212221111111111111111111111111111", "positions_angstrom": [[3.743, 9.258, 7.551], [7.598, 3.685, 12.573], [0.996, 9.025, 6.709], [3.893, 1.511, 11.179], [5.669, 6.847, 7.717], [3.729, 0.395, 7.764], [1.188, 6.043, 6.39], [9.689, 3.949, 6.159], [8.363, 9.241, 12.912], [1.959, 8.164, 12.696], [7.92, 6.857, 13.832], [8.718, 1.231, 9.585], [1.219, 7.384, 10.351], [1.318, 4.018, 11.438], [6.398, 7.084, 9.142], [5.464, 7.595, 14.514], [4.124, 1.814, 13.993], [6.428, 6.303, 14.072], [0.32, 4.575, 10.157], [8.952, 10.494, 10.628], [5.133, 3.652, 11.262], [10.362, 3.518, 12.251], [3.985, 4.706, 6.511], [8.765, 1.428, 12.84], [3.15, 1.696, 12.589], [5.349, 4.508, 5.586], [6.988, 3.467, 7.419], [8.748, 2.569, 10.47], [2.611, 0.227, 13.08], [10.188, 5.199, 8.824], [9.614, 4.097, 7.786], [0.174, 10.188, 12.698], [8.946, 6.193, 9.109], [3.477, 3.138, 6.75], [1.688, 5.481, 12.163], [4.702, 2.614, 8.832], [6.413, 4.459, 11.76], [8.597, 7.663, 12.602], [4.051, 2.914, 10.305], [4.295, 1.884, 7.447], [8.916, 2.863, 12.052], [2.595, 9.152, 6.402], [4.532, 5.652, 7.762], [8.241, 4.316, 5.453], [0.747, 9.041, 8.32], [2.605, 3.653, 10.312], [1.13, 6.96, 11.924], [7.851, 7.403, 11.211], [10.115, 7.15, 12.479], [8.18, 1.117, 6.415], [0.695, 7.567, 6.043], [9.844, 1.242, 8.424], [0.072, 10.287, 6.221], [0.232, 5.026, 5.572], [1.764, 9.893, 10.681], [2.716, 5.594, 5.986], [6.854, 4.629, 6.268], [5.634, 1.477, 6.635], [7.288, 1.22, 8.826], [5.851, 5.649, 12.722], [9.772, 1.103, 6.773], [9.158, 10.481, 12.249], [5.046, 8.304, 7.214], [3.22, 8.6, 8.944], [7.128, 4.996, 10.44], [7.615, 6.436, 9.953], [6.85, 6.189, 6.778], [1.725, 8.705, 9.564], [0.929, 5.877, 8.001], [10.278, 2.436, 5.975], [1.631, 9.7, 12.281], [7.044, 1.832, 7.33], [3.969, 6.101, 19.636], [3.295, 3.135, 23.398], [5.606, 5.017, 19.935], [2.046, 6.627, 24.984], [6.149, 4.882, 25.408], [3.957, 2.874, 19.535], [2.725, 10.158, 21.36], [0.9, 4.878, 25.41], [2.047, 3.129, 24.984], [9.593, 1.361, 21.668], [8.544, 3.129, 23.398], [6.551, 2.97, 19.815], [9.365, 0.286, 16.634], [9.958, 8.377, 23.88], [7.296, 3.13, 24.985], [1.425, 1.473, 18.205], [2.989, 3.198, 21.335], [0.902, 8.378, 25.404], [4.709, 8.381, 23.88], [5.824, 10.131, 23.594], [4.511, 4.716, 21.724], [2.745, 3.14, 17.742], [1.951, 4.876, 21.877], [0.902, 1.38, 25.407], [8.543, 6.632, 23.398], [9.21, 6.988, 19.67], [9.683, 4.817, 21.648], [5.408, 1.261, 20.096], [3.343, 4.883, 25.356], [8.168, 6.685, 21.26], [0.572, 6.626, 23.594], [7.136, 8.438, 21.812], [1.087, 10.2, 20.023], [4.391, 8.398, 21.614], [8.171, 10.109, 21.358], [9.666, 8.567, 21.679], [0.574, 3.13, 23.594], [3.293, 10.129, 23.396], [9.082, 2.845, 19.521], [9.959, 4.878, 23.881], [3.909, 8.996, 17.458], [7.185, 4.868, 21.322], [0.372, 1.632, 19.989], [10.348, 4.551, 14.792], [8.594, 1.383, 25.356], [2.045, 10.128, 24.981], [0.348, 8.124, 19.898], [6.634, 4.665, 18.077], [1.89, 8.31, 21.368], [9.959, 1.38, 23.88], [6.151, 1.38, 25.41], [7.295, 6.63, 24.983], [8.102, 3.044, 21.323], [3.344, 8.38, 25.355], [2.983, 6.583, 21.249], [3.343, 1.381, 25.349], [6.401, 9.947, 19.902], [8.59, 4.881, 25.353], [4.709, 4.881, 23.881], [1.27, 6.346, 19.988], [8.594, 8.38, 25.356], [8.543, 10.131, 23.399], [2.269, 10.102, 18.083], [5.823, 3.13, 23.596], [3.294, 6.63, 23.398], [6.152, 8.382, 25.407], [6.431, 6.874, 20.034], [0.57, 10.129, 23.594], [7.017, 1.298, 21.54], [4.711, 1.38, 23.878], [7.297, 10.13, 24.985], [5.822, 6.632, 23.593], [3.374, 1.004, 15.467], [4.029, 1.317, 17.125], [6.4, 5.235, 15.261], [4.535, 9.968, 15.269], [8.174, 10.509, 17.755], [1.055, 8.602, 18.096], [0.638, 4.901, 20.688], [2.379, 2.47, 15.758], [7.168, 1.474, 17.837], [1.328, 3.472, 19.887], [5.826, 8.413, 20.605], [2.077, 10.403, 15.91], [4.124, 4.268, 17.056], [2.91, 7.581, 15.415], [8.843, 3.533, 16.945], [1.089, 4.381, 17.312], [3.696, 10.488, 19.646], [2.129, 2.907, 12.593], [4.372, 8.153, 15.928], [7.705, 3.237, 18.335], [9.052, 10.328, 19.334], [5.135, 6.887, 16.931], [1.801, 1.534, 21.5], [10.09, 4.695, 16.424], [5.573, 5.158, 16.747], [7.306, 9.181, 17.254], [4.362, 1.397, 21.76], [9.588, 6.251, 16.749]]}, "run_times": ["melt and quench of 2 cells with the learned potential PET-MAD, 64 runs (172 atoms): 3,551 to 6,414 s each on 4 vCPUs (AMD EPYC, Intel Xeon).", "r²SCAN relaxation, 128 runs (172 atoms): 168 to 1,793 s each on 16 vCPUs (AMD EPYC, Intel Xeon).", "HSE06 single point, 2 runs (172 atoms): 1,101 to 1,253 s each on 16 vCPUs (AMD EPYC, Intel Xeon)."]}